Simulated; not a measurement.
{"formula": "Sr2PN3", "space_group": "Cmce", "property": "spin–orbit splittings at the band edges", "method": {"name": "r²SCAN with spin–orbit coupling", "program": "dft", "known_error": "In our tests on 11 semiconductors with no atom heavier than tellurium, r²SCAN's split-off energies were typically 5% under the measured ones (in Carrier and Wei, arXiv:cond-mat/0403409), while its gaps are usually too narrow, and its spin splittings have had only one test against measurement (Sakano et al., arXiv:1205.3005)."}, "notes": ["The bands, and so the gap, were made self-consistent with spin–orbit coupling, with no atom moved.", "The crystal has an inversion, which with time reversal keeps every level twofold, so no band's spins are split.", "Coordinates of k are in the reciprocal axes of the conventional cell.", "The remaining notes are on the crystal's structure and ground state.", "The gap in r²SCAN is typically 20 to 30% too narrow, by our tests."], "structure": {"cell": {"a": 5.358, "b": 10.848, "c": 11.928}, "sites": [["Sr", "8f", 0, 0.0568, 0.1424], ["Sr", "8f", 0, 0.1395, 0.5756], ["P", "8f", 0, 0.2424, 0.3317], ["N", "8e", 0.25, 0.2801, 0.25], ["N", "8f", 0, 0.0946, 0.3591], ["N", "8f", 0, 0.165, 0.9387]], "relaxed_in": "r²SCAN", "starting_structure": "a calculated one from the Alexandria database"}, "values": {"r²SCAN_gap_without_the_coupling_eV": 2.65, "r²SCAN_gap_with_the_coupling_eV": 2.65, "valence_top_at": "Γ", "conduction_bottom_at": "zone-boundary point k = (0, 1, 0)", "valence_spin_splitting_meV": 0, "valence_spin_splitting_coefficient_α_eV_Å": 0, "conduction_spin_splitting_meV": 0, "conduction_spin_splitting_coefficient_α_eV_Å": 0}, "ground_state": {"method": "r²SCAN", "program": "dft", "energy_above_hull_meV_per_atom": 0, "magnetic_order": "none"}, "notes_on_the_results": {"notes": ["Without the coupling, neither edge is a threefold level that lies clear of the other bands, so no split-off energy is given."]}, "run_times": {"this_property": ["r²SCAN+SOC single point with band energies (24 atoms, 30 k-points, with a search for the band edges): 9.1 min on 16 vCPUs (Intel Xeon)."]}}